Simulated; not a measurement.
{"property": "adsorption energy", "adsorbate": "NH2", "adsorbate_name": "amino radical", "adsorbate_formula": "H2N", "surface": "bare monoclinic HfO₂(-111)", "series": ["Adsorption of NHx on bare monoclinic HfO₂(-111), changing the number of H", "Adsorption of the radicals CH3, NH2, OH and F on bare monoclinic HfO₂(-111), changing the element", "Adsorption of NH2 on bare oxides, changing the oxide", "Adsorption of NH2 on bare HfO₂, changing its form and face", "Adsorption of NH2 on monoclinic HfO₂(-111), changing how the surface is ended"], "definition": "The energy of the slab with one adsorbate, less those of the relaxed clean slab and the free adsorbate, so that a negative one means binding. It has no zero-point, thermal or spin–orbit term.", "method": "Plane-wave PAW DFT, with a dipole correction and Gaussian smearing of 0.01 eV, extrapolated to none. r²SCAN+rVV10 relaxed the slabs at a cutoff of 570 eV with the Γ point. rev-vdW-DF2, RPBE-D3, HSE06-D3 and ωB97M-V are self-consistent single points on those structures, at 510 eV (570 for ωB97M-V). D3 is the dftd3 library's, with zero damping for RPBE and Becke–Johnson damping for HSE06. The free adsorbate is in a box, at Γ. The DFT code's cutoffs are the middle of a smooth edge, and its single points have its search for lower electronic states. Its runs with the adsorbate are spin-polarised, with the total moment held.", "slab": "The slab was cut from the bulk crystal, with 3 trilayers, of which the lowest is held. Its back is bare and relaxed. Its cell has 72 O and 36 Hf, and one adsorbate on one side, which is 0.76 per nm².", "search": "The learned potential PET-MAD with D3 proposed poses from 80 starts and 24 further moves. DFT took a few steps in 10 trials, and went on to relax 3. The search was for the whole molecule, and didn't look for its reactions, whose products may lie much lower. Starts were put in contact, so a barrier may lie between the gas and a structure here.", "known_errors": "Against 25 measured energies of small molecules on bare MgO, TiO₂ and ZnO, r²SCAN+rVV10 passed our check. It missed them by 0.12 eV on average (20% of their mean), always binding too strongly, and changes between like cases by 0.08 eV (23%). The other methods' errors in the energies were 9% in rev-vdW-DF2, 17% in RPBE-D3, 24% in HSE06-D3 and 19% in ωB97M-V. None of those adsorbates was a radical or a reactive fragment, so this case counts as unchecked. In 76 adsorptions of molecules on silicon and, less often, its oxide and nitride, mostly weak ones, the mean differences from our values corrected to CCSD(T) were 8% (0.05 eV) for r²SCAN+rVV10, 10% for rev-vdW-DF2, 12% for ωB97M-V, 15% for RPBE-D3 and 17% for HSE06-D3. In 70 random cases, two searches that were at least as thorough as this one differed by over 0.05 eV in five (by up to 1.2 eV, or about 50%), and in a sixth only one of them found a minimum with the molecule whole. So a lower structure is missed in a few per cent or more. In 25 cases, 1.3 to 2 times the area moved the energy by 0.02 eV on average (1%), and 0.19 at most. In 27 cases on nine crystalline faces, a slab half as thick again moved it by 0.01 eV on average (1%) and 0.08 at most, but on rutile TiO₂(110) the thickness moved it by up to 0.3 eV (12%).", "adsorption_energy_eV": {"r²SCAN+rVV10": -1.36, "rev-vdW-DF2": -1.33, "RPBE-D3": -1.18, "HSE06-D3": -1.25, "ωB97M-V": -1.26}, "agreement": "The 5 functionals agree on the sign. They span 0.18 eV, or 13% of r²SCAN+rVV10's value.", "in_r²SCAN+rVV10": {"geometry": {"about": "A bond here is a distance within 0.4 Å of the sum of two covalent radii, or 0.3 Å with H.", "binding": "Its N is bonded to 1 Hf of the surface. It donates 1 hydrogen bond.", "bonds_to_the_surface": {"adsorbate N (which had bonds to 2 H) to surface Hf (which had bonds to 6 O)": {"ang": [2.27], "bond_index_ICOBI": [0.45]}}, "hydrogen_bonds_ang": [{"adsorbate N–H···O": 2.17}], "height_of_its_lowest_N_over_the_outermost_O_ang": 1.06, "its_most_changed_bonds_free_and_adsorbed_ang": {"N–H": [[1.026, 1.017], [1.026, 1.027]]}, "angles_free_and_adsorbed_deg": {"at its bonded N": [[102.8], [110.0]]}, "largest_move_in_the_slab_but_for_H_ang": {"O": 0.16}, "shortest_distance_to_its_periodic_images_ang": 10.61}, "parts_of_the_energy_eV": {"straining_the_slab": 0.25, "straining_the_adsorbate": 0.04, "joining_the_two_in_those_shapes": -1.65}, "rVV10's_term_within_the_whole_eV": -0.14, "bader_charges_e": {"net_on_the_adsorbate's_atoms": -0.04, "at_its_closest_bonds_before_and_after": {"adsorbate N (which had bonds to 2 H)": [-0.67, -0.89], "surface Hf (which had bonds to 6 O)": [2.69, 2.72]}}, "dipole_of_the_free_adsorbate_debye": 1.77, "shift_of_the_vacuum_level_on_adsorption_eV": -0.43, "moments_muB": {"free_adsorbate": 1.0, "clean_slab": 0.0, "slab_with_the_adsorbate": 1.0, "of_which_on_the_adsorbate_by_hirshfeld": 0.8}, "vibrations": {"about": "Harmonic and unscaled. The slab is fixed. Modes against the surface are rough, and those under 100 cm⁻¹ aren't listed.", "free_per_cm": [3455, 3361, 1531], "adsorbed_per_cm": [3529, 3332, 1517, 718, 567, 401, 363, 173, 134], "change_of_zero_point_energy_on_adsorption_eV": 0.15}, "other_relaxed_structures": [{"binding": "Its N is bonded to 1 Hf of the surface. It donates 1 hydrogen bond. Within the slab 1 Hf–O bond opened.", "closest_bonds": ["adsorbate N (which had bonds to 2 H) to surface Hf (which had bonds to 6 O), 2.23 Å"], "energy_from_the_same_zero_eV": -1.36}, {"binding": "Its N is bonded to 2 Hf of the surface.", "closest_bonds": ["adsorbate N (which had bonds to 2 H) to surface Hf (which had bonds to 6 O), 2.26 Å", "adsorbate N (which had bonds to 2 H) to surface Hf (which had bonds to 6 O), 2.38 Å"], "energy_from_the_same_zero_eV": -1.09}], "structure": {"about": "In Å, from the slab's nearest atom, with z along the outward normal.", "cell_ang": [[11.87, 0.0, 0.0], [-4.945, 11.033, 0.0], [0.0, 0.0, 26.0]], "adsorbate": ["N -1.67 -2.34 1.05", "H -2.28 -2.31 1.87", "H -0.97 -1.58 1.11"], "nearest_atoms_of_the_slab": ["O 0.00 0.00 0.00", "Hf -2.07 -3.04 -1.06", "O -2.73 -0.81 -0.50", "O -0.06 -2.43 -1.25", "O -3.29 -4.60 -0.44", "O -0.84 -4.76 -0.94", "Hf -1.48 0.96 -0.93", "Hf 1.13 -0.77 -1.45", "O -4.08 -2.53 -1.89", "O -0.52 0.22 -2.51"]}}, "orbital_levels_from_the_vacuum_eV": {"about": "A thin slab's edges differ from a thick crystal's, and may be those of either face. An empty level within 1.2 eV of the vacuum is left out.", "r²SCAN+rVV10": {"clean_slab_over_the_whole_zone": {"highest_filled": -6.84, "lowest_empty": -2.36}, "free_adsorbate": {"highest_filled": -7.51, "lowest_empty": -3.56}, "clean_slab_on_the_mesh": {"highest_filled": -6.86, "lowest_empty": -2.3}, "with_the_adsorbate_on_the_mesh": {"highest_filled": -6.43, "lowest_empty": -4.46, "shares_of_those_on_the_adsorbate": [0.0, 0.77]}}, "HSE06": {"clean_slab_over_the_whole_zone": {"highest_filled": -7.52, "lowest_empty": -1.91}, "free_adsorbate": {"highest_filled": -8.4, "lowest_empty": -3.23}, "with_the_adsorbate_on_the_mesh": {"highest_filled": -7.09, "lowest_empty": -4.06, "shares_of_those_on_the_adsorbate": [0.0, 0.79]}}}, "runs_below": "They are those on the slab with its adsorbate, and any that ran out of memory. The references' had like inputs, and are left out with their warnings. The first steps were stopped after six on purpose, which the DFT code can call a failure.", "run_times": ["search for poses with the learned potential PET-MAD-S 1.6.0 and D3 (111 atoms): 809 s on 16 vCPUs (AMD EPYC).", "r²SCAN+rVV10 first steps from several poses in the DFT code, 3 runs (111 atoms): 575 to 1,371 s each on 8 vCPUs (AMD EPYC).", "r²SCAN+rVV10 relaxation, 3 runs (111 atoms): 268 to 361 s each on 8 vCPUs (AMD EPYC, Intel Xeon).", "r²SCAN+rVV10 forces at displaced structures, for vibrations, in the DFT code (111 atoms): 2,448 s on 8 vCPUs (AMD EPYC).", "r²SCAN+rVV10 single point, 3 runs (111 atoms): 285 to 544 s each on 8 vCPUs (AMD EPYC).", "rev-vdW-DF2 and RPBE single points (111 atoms): 313 s on 8 vCPUs (AMD EPYC).", "HSE06 single point (111 atoms): 31 s on one H200.", "ωB97M-V single point (111 atoms): 71 s on one H200."]}